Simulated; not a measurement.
{"formula": "Ba2Cu3O4Cl2", "space_group": "I4/mmm", "property": "relaxed structure and ground state", "method": {"name": "r²SCAN", "program": "VASP 6.6.1", "in_general": "The crystal is relaxed with density functional theory in VASP, a plane-wave PAW code, using r²SCAN, a meta-GGA functional, with spin. DFT starts from a learned potential's guess (PET-MAD or PET-OMat) where that lies near the starting structure, and from the starting structure too where the guess goes far. A few collinear magnetic orders are tried wherever a moment survives, and the relaxation keeps the starting symmetry unless such an order lowers it. All this is at 0 K, for perfectly ordered crystals, without zero-point energy, spin–orbit coupling, a Hubbard U or long-range dispersion forces. VASP gives the energies, forces and stresses, and our own optimiser moves the atoms and the cell, with the stress corrected for the finite cutoff.", "caveats": ["The ground state's runs didn't search the filling of the open d or f shell, so a state of lower energy, perhaps with a gap, may have been missed."]}, "values": {"volume_Å3_per_atom": 19.42, "density_g_per_cm3": 4.66, "formation_energy_eV_per_atom": -1.78, "cohesive_energy_eV_per_atom": 4.46, "band_gap_eV": 0.0, "magnetic_order": "ferrimagnetic", "net_spin_moment_μB_per_formula_unit": 0.96, "largest_atomic_spin_moment_μB": 0.63}, "structure": {"cell": {"a": 5.494, "c": 14.155}, "sites": [["Ba", "4e", 0, 0, 0.3622], ["Cu", "2a", 0, 0, 0], ["Cu", "4c", 0, 0.5, 0], ["O", "8h", 0.2474, 0.2474, 0], ["Cl", "4d", 0, 0.5, 0.25]], "relaxed_in": "r²SCAN", "starting_structure": "a measured one from the Crystallography Open Database", "before_relaxation": {"space_group": "I4/mmm", "cell": {"a": 5.517, "c": 13.808}, "sites": [["Ba", "4e", 0, 0, 0.36], ["Cu", "2a", 0, 0, 0], ["Cu", "4c", 0, 0.5, 0], ["O", "8h", 0.25, 0.25, 0], ["Cl", "4d", 0, 0.5, 0.25]]}}, "measured": ["Measured at an unlisted temperature: a = 5.517 Å and c = 13.808 Å (Kipka and Müller-Buschbaum, Zeitschrift für anorganische und allgemeine Chemie, 1976; COD 2002172). The relaxed volume is 1.7% larger. In the measured cell, the relaxed fractional coordinates put every atom within 0.03 Å of its measured place."], "notes_on_the_results": {"notes": ["Relaxed Ba₂Cu₃O₄Cl₂: space group I4/mmm, 11 atoms in the primitive cell, 19.42 Å³ per atom, 4.66 g/cm³", "Neighbours: Ba has 4 O at 2.77 Å and 4 Cl at 3.17 Å. Cu1 has 4 O at 1.92 Å [CuO₄ square]. Cu2 has 4 O at 1.94 Å [CuO₄ square]. O has 3 Cu (1 at 1.92 and 2 at 1.94 Å) and 2 Ba at 2.77 Å. Cl has 4 Ba at 3.17 Å. The shortest Cu–Cu distance is 2.75 Å, Ba–Cu 3.37 Å and Ba–Ba 3.90 Å.", "Formation energy: −1.780 eV per atom, from bcc Ba (space group Im-3m), fcc Cu (space group Fm-3m), O₂ molecules and Cl₂ molecules.", "Magnetism: undecided, since the lowest states are too close to rank with confidence. One has opposed spins and no net moment, and the results here are for another, which is ferrimagnetic, with a net moment of 0.96 μB per formula unit (μ₀M = 0.052 T). Spins are opposed in half of the Cu1–Cu2 pairs at 2.75 Å and in all of the Cu2–Cu2 pairs at 3.89 Å. The pairs that O bridges at over 140° are Cu–O–Cu at 3.89 Å (179°), all opposed. The moments within atomic spheres, whose radii are about 0.4 of each atom's shortest bond and so grow with it, are Cu1 0.63, Cu2 ±0.50, O 0.08 μB.", "This is the lowest state found from nine collinear starts. On the structure relaxed from parallel spins, rougher runs with fewer k-points give the states these energies in meV per Cu, by the share of pairs that are opposed: this order (half of Cu1–Cu2 at 2.75 Å, all of Cu2–Cu2 at 3.88 Å and all at 7.10 Å), −45; half of Cu1–Cu2 at 2.75 Å, all of Cu2–Cu2 at 3.88 Å and none at 7.10 Å, −44; parallel (0.6 μB on only 1/3 of the Cu), 0. With each relaxed and with the full k-points, this state lies 42 meV per Cu below parallel spins. The list leaves out further states, from +0.7 up.", "Band gap (r²SCAN): none, as the valence and conduction bands overlap, by at least 0.18 eV. The density of states at the Fermi level, averaged over about 0.1 eV, is 0.12 per eV per atom. Its spin polarisation is 51%, in favour of the majority spin. It isn't a half-metal: the minority spin has a gap of 0.59 eV, but the Fermi level lies 0.06 eV above it."]}, "run_times": {"this_calculation": ["VASP, r²SCAN single point, 11 runs (light settings): from 2.6 min (11 atoms, 75 k-points) to 22 min (22 atoms, 32 k-points, spin-polarised) on 4 vCPUs (AMD EPYC), summing to 1.8 h.", "VASP, r²SCAN single point, 3 runs (spin-polarised): from 3.5 min (11 atoms, 200 k-points) to 16 min (22 atoms, 100 k-points) on 16 vCPUs, summing to 25 min.", "The learned potential PET-OMat, finite-difference Hessian to precondition DFT's relaxation, 4 runs: from 8 s (11 atoms) to 9 s (22 atoms) on 4 vCPUs (Intel Xeon), summing to 35 s.", "VASP, r²SCAN relaxation, 4 runs (spin-polarised): from 8.2 min (11 atoms, 200 k-points, 3 steps) to 37 min (22 atoms, 64 k-points, 3 steps) on 16 vCPUs, summing to 71 min.", "VASP, r²SCAN single point with band energies (11 atoms, 200 k-points, bands at 493 k-points, spin-polarised): 31 min on 16 vCPUs (Intel Xeon).", "Together these used 41 vCPU-hours."]}}